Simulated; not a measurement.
{"formula": "Cs2SnI6", "space_group": "Fm-3m", "property": "the optical frequencies, with the atoms that move in each", "method": {"name": "lattice dynamics at Γ, starting from the crystal as relaxed in rev-vdW-DF2", "program": "VASP 6.6.1", "run_in": "rev-vdW-DF2", "as_run": ["VASP calculated the vibrations at Γ from displacements in rev-vdW-DF2, for the relaxed crystal."], "in_general": "The harmonic frequencies at the zone centre of the primitive cell are calculated in the ground state's own method and magnetic order, for a metal or an insulator. They leave out the longitudinal shift, anharmonicity and the rest of the zone, so they can't show that a crystal is stable. Against 15 or more crystals' measurements, r²SCAN's and HSE06's highest frequency was typically 2 or 3% off, more if soft. Our DFT code gives the force constants, or VASP the forces on displaced atoms, from which our own scripts take them. The scripts impose the crystal's symmetry and the acoustic sum rule, and find the modes."}, "notes": ["VASP calculated the vibrations at Γ from displacements in rev-vdW-DF2, for the relaxed crystal."], "caution": "Some of these results are doubtful; see the notes after them.", "values": {"lowest_optical_vibration_at_Γ_in_cm⁻¹": 7, "highest_vibration_at_Γ_without_the_longitudinal_shift_in_cm⁻¹": 152}, "structure": {"cell": {"a": 11.618}, "sites": [["Cs", "8c", 0.25, 0.25, 0.25], ["Sn", "4a", 0, 0, 0], ["I", "24e", 0.2496, 0, 0]], "relaxed_in": "rev-vdW-DF2", "starting_structure": "a measured one from the Crystallography Open Database"}, "notes_on_the_results": {"notes": ["Optical vibrations at Γ in cm⁻¹, each with the element that has the largest share of its kinetic energy: 7 (×3, 100% I), 38 (×3, 92% Cs), 43 (×3, 74% Cs), 49 (×3, 100% I), 71 (×3, 92% I), 77 (×3, 84% I), 89 (×2, 100% I), 116 (100% I), 152 (×3, 71% Sn).", "The lowest frequency is too near zero to tell whether the crystal would distort, since for such a vibration a real one under 20 cm⁻¹ can't be told from an imaginary one.", "Each element's frequency in cm⁻¹, if one of its atoms moved in every primitive cell, all in step, with the other atoms held, as a root mean square over sites and directions: Cs 40, Sn 131 and I 70. The root mean square of all the frequencies at Γ, with the three acoustic ones as zero, is 74 cm⁻¹."], "on_the_method": {"caveats": ["The lowest frequency is too near zero to tell whether the crystal would distort, since for such a vibration a real one under 20 cm⁻¹ can't be told from an imaginary one."]}}, "run_times": {"this_calculation": ["VASP, rev-vdW-DF2 forces in one displaced cell for Γ phonons, 5 runs (9 atoms, 6×6×6 k-mesh): 3.4 to 5.6 min each on 16 vCPUs, summing to 20 min."]}}